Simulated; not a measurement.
{"series": "A free film of a compound in the phase polar orthorhombic (Pca2₁) with (001) faces, 6 layers of cations thick, in a 1×2 cell, at its crystal's own lattice, with 3 × (OH⁻ added on the polarisation's positive face and H⁺ added on its negative one) in the cell", "what_changes": "the compound", "about": "These values are gathered from the members' own records, and the series may have further members that aren't given here. A pair of members is compared in the methods that have both. The methods disagree on it if two put it in opposite orders, each by more than any stated margin, and it's otherwise too close to tell if one is within that margin. Signs are counted likewise. A percentage is null where the mean size is within the margin. Agreement between methods doesn't show that they're right.", "quantities": [{"quantity": "the film's energy over the compound's usual crystal, against free H2O at 0 K, in meV per cation", "methods_and_checks": ["Single points, in VASP unless another code is named, on r²SCAN+rVV10 structures that the learned potential PET-MAD searched, at 0 K with static nuclei. One-shot HSE06 is HSE06's energy and levels on r²SCAN+rVV10's orbitals, without self-consistency. It hasn't been checked against measurements. A search with twice the effort, from another seed, found a lower form, by over 0.02 J/m², in 3 of 34 films with an ending or moved ions that keep their phase. The largest gain was 0.09 J/m², or 8% of their mean surface energy. The records give the forms so found, but a film with no such start may have missed as much."], "members": [{"member": "HfO2", "note": "Its faces have over 11 μC/cm² of uncancelled charge. It seems to have split into two opposed polar domains, so no shift is given.", "r²SCAN+rVV10": 329.4, "r²SCAN": 292.1, "PBEsol": 273.6, "LDA": 282.3, "one-shot HSE06": 284.9, "HSE06": 284.3}, {"member": "ZrO2", "note": "Its faces have over 11 μC/cm² of uncancelled charge. It seems to have split into two opposed polar domains, so no shift is given.", "r²SCAN+rVV10": 298.9, "r²SCAN": 264.4, "PBEsol": 252.6, "LDA": 262.1, "one-shot HSE06": 264.7, "HSE06": 264.7}, {"member": "Hf0.5Zr0.5O2", "note": "Its faces have over 11 μC/cm² of uncancelled charge. It seems to have split into two opposed polar domains, so no shift is given.", "r²SCAN+rVV10": 312.2, "r²SCAN": 277.9, "PBEsol": 261.6, "LDA": 267.2, "one-shot HSE06": 277.6, "HSE06": 277.0}], "agreement": {"margin": 3.0, "all methods": {"on_each_member's_sign": {"agree": 3, "disagree": 0}, "on_each_pair's_order": {"agree": 3, "disagree": 0}}, "r²SCAN against r²SCAN+rVV10": {"on_each_member's_sign": {"agree": 3, "disagree": 0}, "on_each_pair's_order": {"agree": 3, "disagree": 0}, "mean_difference": -35.4, "mean_absolute_difference_as_percent_of_the_mean_size": 11.3, "mean_absolute_difference_in_changes_between_members_as_percent_of_their_mean_size": 9.8}, "PBEsol against r²SCAN+rVV10": {"on_each_member's_sign": {"agree": 3, "disagree": 0}, "on_each_pair's_order": {"agree": 3, "disagree": 0}, "mean_difference": -50.9, "mean_absolute_difference_as_percent_of_the_mean_size": 16.2, "mean_absolute_difference_in_changes_between_members_as_percent_of_their_mean_size": 31.1}, "LDA against r²SCAN+rVV10": {"on_each_member's_sign": {"agree": 3, "disagree": 0}, "on_each_pair's_order": {"agree": 3, "disagree": 0}, "mean_difference": -43.0, "mean_absolute_difference_as_percent_of_the_mean_size": 13.7, "mean_absolute_difference_in_changes_between_members_as_percent_of_their_mean_size": 33.8}, "one-shot HSE06 against r²SCAN+rVV10": {"on_each_member's_sign": {"agree": 3, "disagree": 0}, "on_each_pair's_order": {"agree": 3, "disagree": 0}, "mean_difference": -37.8, "mean_absolute_difference_as_percent_of_the_mean_size": 12.0, "mean_absolute_difference_in_changes_between_members_as_percent_of_their_mean_size": 33.8}, "HSE06 against r²SCAN+rVV10": {"on_each_member's_sign": {"agree": 3, "disagree": 0}, "on_each_pair's_order": {"agree": 3, "disagree": 0}, "mean_difference": -38.2, "mean_absolute_difference_as_percent_of_the_mean_size": 12.2, "mean_absolute_difference_in_changes_between_members_as_percent_of_their_mean_size": 35.7}}}, {"quantity": "the film's gap, in eV", "methods_and_checks": ["Single points, in VASP unless another code is named, on r²SCAN+rVV10 structures that the learned potential PET-MAD searched, at 0 K with static nuclei. One-shot HSE06 is HSE06's energy and levels on r²SCAN+rVV10's orbitals, without self-consistency. The crystals' ionisation energies in HSE06, one-shot or self-consistent, against 9 from photoemission on oxides and GaN: 7% off on average (our mark is 10%), and 3 are too large in size; the changes between them are 71% off (mark 50%), and 24 of 27 go the right way. This missed our marks. A search with twice the effort, from another seed, found a lower form, by over 0.02 J/m², in 3 of 34 films with an ending or moved ions that keep their phase. The largest gain was 0.09 J/m², or 8% of their mean surface energy. The records give the forms so found, but a film with no such start may have missed as much. With hydrogen on the faces, the levels depend on which of several nearly tied arrangements is lowest. In 33 of our first 94 watered films with several forms, those within 0.1 eV of each other differed by over 0.5 eV in the vacuum's step, and by up to 1.9 eV, or 30% of an ionisation energy. One-shot gaps are wider than self-consistent ones by 10% in TiO2, 32% in CeO2, and within 5% of them in our other compounds that had both."], "members": [{"member": "HfO2", "note": "Its faces have over 11 μC/cm² of uncancelled charge. It seems to have split into two opposed polar domains, so no shift is given.", "r²SCAN+rVV10": 4.83, "one-shot HSE06": 6.08, "HSE06": 5.98}, {"member": "ZrO2", "note": "Its faces have over 11 μC/cm² of uncancelled charge. It seems to have split into two opposed polar domains, so no shift is given.", "r²SCAN+rVV10": 4.32, "one-shot HSE06": 5.54, "HSE06": 5.45}, {"member": "Hf0.5Zr0.5O2", "note": "Its faces have over 11 μC/cm² of uncancelled charge. It seems to have split into two opposed polar domains, so no shift is given.", "r²SCAN+rVV10": 4.3, "one-shot HSE06": 5.55, "HSE06": 5.45}], "agreement": {"margin": 0.05, "all methods": {"on_each_member's_sign": {"agree": 3, "disagree": 0}, "on_each_pair's_order": {"agree": 2, "disagree": 0, "too_close_to_tell": 1}}, "one-shot HSE06 against r²SCAN+rVV10": {"on_each_member's_sign": {"agree": 3, "disagree": 0}, "on_each_pair's_order": {"agree": 2, "disagree": 0, "too_close_to_tell": 1}, "mean_difference": 1.24, "mean_absolute_difference_as_percent_of_the_mean_size": 27.7, "mean_absolute_difference_in_changes_between_members_as_percent_of_their_mean_size": 5.7}, "HSE06 against r²SCAN+rVV10": {"on_each_member's_sign": {"agree": 3, "disagree": 0}, "on_each_pair's_order": {"agree": 2, "disagree": 0, "too_close_to_tell": 1}, "mean_difference": 1.14, "mean_absolute_difference_as_percent_of_the_mean_size": 25.5, "mean_absolute_difference_in_changes_between_members_as_percent_of_their_mean_size": 3.8}}}, {"quantity": "the vacuum's level beside the polarisation's negative face, over that beside its positive one, in eV", "methods_and_checks": ["Single points, in VASP unless another code is named, on r²SCAN+rVV10 structures that the learned potential PET-MAD searched, at 0 K with static nuclei. One-shot HSE06 is HSE06's energy and levels on r²SCAN+rVV10's orbitals, without self-consistency. It hasn't been checked against measurements. A search with twice the effort, from another seed, found a lower form, by over 0.02 J/m², in 3 of 34 films with an ending or moved ions that keep their phase. The largest gain was 0.09 J/m², or 8% of their mean surface energy. The records give the forms so found, but a film with no such start may have missed as much. With hydrogen on the faces, the levels depend on which of several nearly tied arrangements is lowest. In 33 of our first 94 watered films with several forms, those within 0.1 eV of each other differed by over 0.5 eV in the vacuum's step, and by up to 1.9 eV, or 30% of an ionisation energy."], "members": [{"member": "HfO2", "note": "Its faces have over 11 μC/cm² of uncancelled charge. It seems to have split into two opposed polar domains, so no shift is given.", "r²SCAN+rVV10": -0.57, "r²SCAN": -0.57, "PBEsol": -0.56, "LDA": -0.57}, {"member": "ZrO2", "note": "Its faces have over 11 μC/cm² of uncancelled charge. It seems to have split into two opposed polar domains, so no shift is given.", "r²SCAN+rVV10": -0.45, "r²SCAN": -0.45, "PBEsol": -0.45, "LDA": -0.47}, {"member": "Hf0.5Zr0.5O2", "note": "Its faces have over 11 μC/cm² of uncancelled charge. It seems to have split into two opposed polar domains, so no shift is given.", "r²SCAN+rVV10": -0.65, "r²SCAN": -0.65, "PBEsol": -0.62, "LDA": -0.63}], "agreement": {"margin": 0.05, "all methods": {"on_each_member's_sign": {"agree": 3, "disagree": 0}, "on_each_pair's_order": {"agree": 3, "disagree": 0}}, "r²SCAN against r²SCAN+rVV10": {"on_each_member's_sign": {"agree": 3, "disagree": 0}, "on_each_pair's_order": {"agree": 3, "disagree": 0}, "mean_difference": 0.0, "mean_absolute_difference_as_percent_of_the_mean_size": 0.0, "mean_absolute_difference_in_changes_between_members_as_percent_of_their_mean_size": 0.0}, "PBEsol against r²SCAN+rVV10": {"on_each_member's_sign": {"agree": 3, "disagree": 0}, "on_each_pair's_order": {"agree": 3, "disagree": 0}, "mean_difference": 0.0133, "mean_absolute_difference_as_percent_of_the_mean_size": 2.4, "mean_absolute_difference_in_changes_between_members_as_percent_of_their_mean_size": 15.0}, "LDA against r²SCAN+rVV10": {"on_each_member's_sign": {"agree": 3, "disagree": 0}, "on_each_pair's_order": {"agree": 3, "disagree": 0}, "mean_difference": 0.0, "mean_absolute_difference_as_percent_of_the_mean_size": 2.4, "mean_absolute_difference_in_changes_between_members_as_percent_of_their_mean_size": 20.0}}}]}